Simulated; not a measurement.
{"material": "amorphous Si₈₄Ca₁₆ oxynitride with 18% N", "nominal_atomic_percent": {"Ca": 5.95, "N": 11.3, "O": 51.49, "Si": 31.25}, "how_its_cells_were_made": "The learned potential PET-MAD-S 1.6 cooled 6 melts of about 101 atoms (starting temperature 3800 to 4400 K) at 83 to 96 K/ps, with its pressure corrected to DFT's, to 45% of their starting temperature, and then to 300 K in a few ps. VASP, in r²SCAN+rVV10 without spin, then relaxed each glass's atoms and volume at 0 K. Springs kept the hot anions from pairing. So fast a quench leaves more disorder than a real glass has, and the composition may really crystallise or unmix.", "cell": "Number 2 of 6. One cell's values scatter about the glass's.", "atoms_in_the_cell": {"Ca": 6, "N": 10, "O": 51, "Si": 30}, "structure": {"method": "A learned potential's quench, last relaxed in r²SCAN+rVV10 by our DFT code.", "cubic_cell_side_angstrom": 11.092, "positions_angstrom": {"Ca": [[5.4, 5.42, 8.57], [5.41, 6.59, 4.3], [5.84, 2.76, 5.9], [7.75, 11.0, 8.02], [7.07, 6.79, 1.2], [8.32, 9.72, 0.33]], "N": [[0.95, 2.21, 1.78], [9.57, 7.67, 4.47], [9.57, 7.88, 10.34], [5.21, 10.35, 9.44], [2.03, 5.38, 2.05], [9.48, 7.91, 7.34], [1.37, 10.54, 2.28], [7.48, 5.91, 7.69], [10.25, 0.39, 3.03], [10.0, 2.61, 10.65]], "O": [[4.98, 6.32, 1.95], [8.16, 0.49, 10.18], [7.75, 2.28, 1.12], [9.92, 8.99, 2.13], [3.56, 3.5, 3.61], [3.73, 1.27, 10.45], [2.18, 5.25, 7.66], [10.52, 2.82, 5.61], [5.72, 1.99, 2.96], [1.16, 4.18, 4.32], [1.23, 0.7, 9.8], [1.35, 1.48, 4.38], [7.84, 3.19, 9.74], [8.07, 3.44, 6.46], [5.93, 4.35, 4.02], [2.83, 8.19, 2.0], [9.65, 6.58, 1.76], [5.93, 5.54, 10.74], [9.4, 5.22, 10.78], [2.94, 6.22, 4.07], [7.26, 8.0, 5.87], [0.48, 7.01, 8.68], [4.55, 9.51, 6.97], [0.69, 6.48, 0.16], [7.13, 8.68, 8.41], [4.86, 3.83, 1.37], [0.71, 7.46, 3.17], [7.61, 0.14, 2.54], [8.37, 10.05, 4.65], [9.57, 5.52, 5.99], [5.78, 0.77, 7.16], [4.38, 3.78, 7.29], [6.48, 8.54, 10.99], [9.73, 4.34, 8.29], [7.16, 7.96, 3.25], [10.54, 10.65, 0.32], [8.36, 1.59, 4.67], [4.79, 6.82, 6.49], [5.91, 0.55, 0.68], [1.1, 3.99, 10.87], [0.68, 6.91, 6.08], [3.87, 10.23, 0.9], [2.59, 7.89, 7.52], [3.32, 5.48, 10.88], [4.79, 7.72, 8.92], [1.65, 9.39, 10.96], [9.22, 1.11, 7.16], [10.98, 9.64, 8.94], [2.02, 2.9, 6.39], [2.44, 2.89, 8.88], [3.21, 0.49, 8.01]], "Si": [[10.23, 7.57, 2.93], [4.73, 5.34, 0.69], [2.64, 1.35, 9.25], [8.38, 1.96, 10.72], [6.69, 1.3, 1.86], [8.71, 0.29, 3.77], [0.81, 1.03, 2.93], [2.18, 6.94, 2.76], [10.81, 10.32, 1.92], [9.11, 2.19, 6.04], [2.45, 4.67, 3.52], [10.15, 6.6, 0.13], [0.57, 10.35, 10.21], [5.89, 8.76, 9.54], [1.81, 5.31, 0.38], [0.32, 2.76, 0.44], [4.18, 7.98, 7.36], [4.68, 10.9, 7.83], [10.35, 8.09, 8.86], [4.67, 0.03, 10.9], [5.08, 3.53, 2.94], [7.78, 7.54, 7.38], [9.31, 3.96, 9.79], [8.65, 4.86, 7.14], [2.8, 3.74, 7.53], [2.45, 9.62, 1.29], [10.16, 7.04, 5.97], [1.5, 6.71, 7.47], [8.02, 8.46, 4.5], [0.97, 2.83, 5.2]]}}, "density": {"method": "The volume that VASP's r²SCAN+rVV10 gave after the learned potential's quench.", "known_error": "It was 4% from the measured density (root mean square) in 45 oxide glasses and dense films.", "g_per_cm3": 2.48}, "thermal_conductivity": {"method": "Calculated by the harmonic theory of Allen and Feldman, in r²SCAN+rVV10 without spin, by our plane-wave PAW DFT code. That relaxed the cell's atoms again at its volume, to 0.003 eV/Å, and found its force constants by perturbation theory, at 500 eV and Γ. They were interpolated to 4×4×4 wavevectors, with the long-ranged forces of the Born charges. A mode's diffusivity sums its couplings to the others by the heat flux, and we gave that sum's delta function a Gaussian's standard deviation of 1.5 meV, which is four spacings of the lower half of the modes. The modes have Bose–Einstein statistics, and the structure is frozen at every temperature. Anharmonicity, the long free paths of sound waves, any electrons' heat and a film's interfaces are left out.", "known_error": "It usually reads low, and it failed its check on films. For about 55 bulk oxide glasses at room temperature, it gave a median 0.8 of the measured value, and 0.65 to 1.1 for eight in ten. About a quarter of those were measured as diffusivities, which we multiplied by our own heat capacities. For 19 oxide and nitride films the median was 0.8 too, but that range was 0.5 to 1.6, and it predicted the changes between one laboratory's films no better than assuming none. In–Zn and In–Ga–Zn oxides read 0.45 to 0.75, and no oxide of Hf or Zr could be checked. Other temperatures are nearly unchecked, and the cold values can be much lower still, as Si₃N₄'s was at 100 K.", "at_300_k_w_per_m_k": 0.859, "along_x_y_and_z_at_300_k_w_per_m_k": [0.806, 0.958, 0.812], "by_temperature_w_per_m_k": {"100 K": 0.422, "150 K": 0.592, "200 K": 0.71, "250 K": 0.795, "300 K": 0.859, "400 K": 0.946, "500 K": 1.0, "600 K": 1.04}}, "dielectric_response": {"method": "Perturbation theory in r²SCAN+rVV10 by our DFT code, on a shifted 2×2×2 mesh, with the ions' part from the harmonic modes at Γ. One soft mode can dominate that part in a cell.", "known_error": "These weren't themselves checked against measurements. In 356 oxide cells both constants were a median 2% above those of a method in VASP, whose static constant erred by about 25% against measured oxides. That one was 1.6 to 1.8 times too high for five of nine films with much La or Zr, and only 0.4 to 0.6 of the four highest measured constants, those of Nb₂O₅, SrTa₂O₆, LaLuO₃ and a bismuth borate.", "electronic_dielectric_constant": 2.52, "static_dielectric_constant": 5.47, "mean_born_charges_e": {"Ca": 2.35, "N": -2.0, "O": -1.72, "Si": 3.12}}, "run_times": ["r²SCAN+rVV10 relaxation, perturbation theory with a field and Allen–Feldman sums in our DFT code (97 atoms): 416 s on 16 vCPUs (AMD EPYC)."]}